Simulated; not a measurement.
{"formula": "HfSiO4", "space_group": "I4_1/a", "property": "electronic permittivity and Born charges", "method": {"name": "HSE06 perturbation theory, with the ions held, on the structure from r²SCAN", "program": "dft", "known_error": "In our tests of HSE06 on 19 crystals without moments, the electronic permittivity was typically 2% from the measured one, and at worst 35% too low."}, "notes": ["The indices and the reflectance, at normal incidence, hold well below the gap and above the vibrations, and the polarisability is by Clausius and Mossotti's relation. A single permittivity is a mean over directions, and the single index and the reflectance follow from the mean electronic permittivity. The principal indices are listed lowest first, and the birefringence is their spread.", "Tensors have x along a and y in the plane of a and b, and a Born tensor is that of the atom at its site's listed position, with a row for each direction of the field.", "The structure's stability wasn't tested in HSE06.", "The values leave out spin–orbit coupling.", "The remaining notes are on the crystal's structure and ground state.", "The gap in r²SCAN is typically 20 to 30% too narrow, by our tests."], "values": {"electronic_permittivity": 3.86, "refractive_index": 1.96, "principal_refractive_indices": [1.956, 1.968, 1.968], "birefringence": 0.012, "reflectance_below_the_gap": 0.106, "electronic_polarisability_Å3_per_formula_unit": 6.78, "electronic_permittivity_tensor": [[3.87, 0, 0], [0, 3.87, 0], [0, 0, 3.82]], "born_charges_e": [{"site": "Hf", "mean": 4.99, "tensor": [[4.96, -0.09, 0], [0.09, 4.96, 0], [0, 0, 5.06]]}, {"site": "Si", "mean": 3.85, "tensor": [[4.1, 0.04, 0], [-0.04, 4.1, 0], [0, 0, 3.37]]}, {"site": "O", "mean": -2.21, "tensor": [[-2.26, -0.5, -0.31], [-0.52, -2.27, 0.38], [-0.18, 0.33, -2.11]]}]}, "measured": ["Measured on HfSiO4 (phase not stated): electronic permittivity 3.8."], "structure": {"origin_choice": 2, "cell": {"a": 4.72, "c": 10.461}, "sites": [["Hf", "4a", 0, 0.25, 0.125], ["Si", "4b", 0, 0.25, 0.625], ["O", "16f", 0.1577, 0.0103, 0.2975]], "relaxed_in": "r²SCAN", "starting_structure": "a calculated one from the Alexandria database"}, "ground_state": {"method": "r²SCAN", "program": "dft", "energy_above_hull_meV_per_atom": 71, "magnetic_order": "none"}, "notes_on_the_results": {"notes": ["The remaining notes are on the crystal's structure and ground state.", "The crystal lies 71 meV per atom above another structure of this formula, a measured one (COD 9000852) in space group I4_1/amd."]}, "run_times": {"this_property": ["HSE06 single point (12 atoms, 3×3×3 k-mesh): 8 s on 16 vCPUs (Intel Xeon).", "HSE06 DFPT permittivity and Born charges with their ground state (12 atoms, 3×3×3 k-mesh, further k-points of its own for the field's response): 27 s on 16 vCPUs (Intel Xeon).", "Together these used 9.3 vCPU-minutes."]}}